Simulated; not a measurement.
{"fragment": "SiHCl3", "formula": "SiHCl3", "covered_by": "Cl*, 10 in the cell, or 8.7 a nm²", "face": "NiSi₂(111)", "about": "Part of a network of reactions for the thermal atomic layer deposition of NiSi2 on itself. The slab was cut from the crystal at rev-vdW-DF2's lattice (a = 5.437 Å), and is 10.9 Å thick, with its lowest 50% of atoms held and Si outermost. In rev-vdW-DF2 it had the lowest surface energy of 18 endings of 9 low-index faces that aren't polar, each in its smallest cell, at chemical potentials midway between those of the film's equilibria with its two neighbouring solids. In rev-vdW-DF2's tests of this slab with Cl, CO and an adatom, a finer k-mesh than the energies' moved an energy of adsorption by up to 0.02 eV (2.5%), a wider cell (where the site was the same) by 0.009 eV (1.1%), and more held layers by 0.01 eV (1.2%), where the percentages are of those energies' mean size.", "method": "Plane-wave PAW DFT in our DFT code. rev-vdW-DF2 made the structures and vibrations, from starts that learned potentials proposed, and r²SCAN+rVV10, optB88-vdW and RPBE are single points on those structures. optB88-vdW is close kin to rev-vdW-DF2, so their agreement shows little. RPBE has no dispersion, so it binds large fragments too weakly, to the slab and to each other. A star marks what is adsorbed. Energies are electronic, with no zero-point energy unless they say so. PET-MAD ran with D3 dispersion. The slab is Ni36Si72, with its lowest 54 atoms held, in a cell of 1.15 nm² by 32.5 Å, with a dipole correction. Its k-mesh is 2×2 shifted for structures and 3×3 shifted for energies, which are extrapolated from a Gaussian smearing of 0.2 eV. Each energy had a search for lower electronic states. rev-vdW-DF2's also tested for a magnet, and the other methods have spin only where it found one. In a bond or a structure the slab's atoms are marked (s) and the layer's (l), and z is from the slab's highest atom under the layer alone. Atoms count as bonded within 1.22 times the sum of their covalent radii plus 0.1 Å, and hollows of different stacking aren't told apart. Wavenumbers are with the slab held still, so by the reduced mass the stretch of a bond to one of its atoms is too low, by up to about half where that atom is much the lighter. The layer is held still too, so the stretch of a heavy atom's bond to one of its light atoms can be several times too low. The layer's copies are spectators, and whatever the equation names is added to them. Every structure has that same count, which stay whole on the slab but are arranged anew, and its energy is taken against the layer alone, as its own search arranged it, which needn't be the lowest way. What is added can squeeze the spectators into the rest of a small cell, which can cost more than on a wide face at this coverage. Only a metal atom that is added, bare or in a complex, may bond to spectators, and not if one of its ligands is their like. Any other bond to one counts as another species, and so as another step. Whether such a layer would form, or last at a process's temperature, isn't tested here.", "the_layer_alone_in_rev-vdW-DF2": {"copies_by_their_bonds": {"Cl to 1 Si": 9, "Cl to 1 Ni and 1 Si": 1}, "it_rebuilds_the_face": "It moves atoms of the slab by up to about 1.0 Å."}, "known_errors": ["Against 9 binding energies of H, O and small molecules on Ru, Rh and Ir, derived from measurements, the mean absolute error was 0.33 eV (29% of the mean size) in rev-vdW-DF2, 0.49 (43%) in r²SCAN+rVV10, 0.33 (29%) in optB88-vdW and 0.29 (25%) in RPBE. In rev-vdW-DF2, all of them were too strong. RPBE's error is mostly that of NH₃ and two alkanes, which it binds too weakly or not at all. In rev-vdW-DF2, 7 differences between them of over 0.2 eV (0.61 on average) were 25% off, and 100% had the right sign. So rev-vdW-DF2 missed our pass mark (0.2 eV and 25%, with differences under 50% off and 85% right in sign). Trends between faces are barely tested. No measured case had a halogen, a precursor or a large ligand, or was on Mo or a compound.", "That check is of clean faces. Among spectators only two values were checked, water's binding among O on Ru and CO's barrier to burning among O on Rh (with 0.44 of a layer, against the measured 0.5), and the mean absolute error was 0.18 eV (20% of the mean size) in rev-vdW-DF2, 0.33 (37%) in r²SCAN+rVV10, 0.18 (21%) in optB88-vdW and 0.27 (30%) in RPBE. These are too few for a pass.", "A lower arrangement may exist. A fragment that is no step's reactant has seldom had such a start.", "Of 161 random states and tops on covered faces, a search twice as long from another seed found one lower by over 0.1 eV for 29 (18%), by 1.12 eV at most, and only a higher one for 25. It found one for 1 of the 2 that had none.", "In 14 random cases with no spin in the narrower cells, VASP's r²SCAN+rVV10 gave the saddles' heights over their two ends within 0.008 eV of this program's on average (1.0% of their mean size), and 0.04 eV at worst."], "search": "The learned potential PET-MAD relaxed 112 starts, and then 64 changes to the lowest. The starts brought the free molecule down onto the layer or into a hole in it, or took its poses from the clean face, so a lower form may lie behind a barrier. Another learned potential relaxed the lowest again. DFT relaxed 5 of the proposed structures.", "reaction": "SiHCl3(g) → SiHCl3*", "its_energy_eV": {"covered": {"rev-vdW-DF2": -0.33, "r²SCAN+rVV10": -0.35, "optB88-vdW": -0.47, "RPBE": 0.2, "range": "0.67 eV, 199% of their mean size (0.14 eV without RPBE)", "signs": "differ, but only by RPBE's"}, "clean": {"rev-vdW-DF2": -0.39, "r²SCAN+rVV10": -0.41, "optB88-vdW": -0.5, "RPBE": 0.23}}, "rise_from_the_clean_face_eV": {"rev-vdW-DF2": 0.07, "r²SCAN+rVV10": 0.05, "optB88-vdW": 0.03, "RPBE": -0.03, "range": "0.10 eV, of values near zero (0.04 eV without RPBE)", "signs": "too near zero to tell"}, "in_rev-vdW-DF2": {"bonded": "it lies clear of the slab", "bonded_on_the_clean_face": "no bond to the slab", "bonds_to_the_slab_Å": "none, and the nearest contact is 5.01 Å", "own_bonds_Å": {"Cl1–Si2": 2.05, "Si2–H3": 1.48, "Si2–Cl4": 2.04, "Si2–Cl5": 2.04}, "bader_charge_e": 0.01, "bader_charges_e": {"Cl1": -0.73, "Si2": 2.81, "H3": -0.62, "Cl4": -0.73, "Cl5": -0.73}, "work_function_eV": {"the_layer_alone": 5.73, "with_it": 5.48}, "wavenumbers_cm-1": "19 19 25 38 39 40 165 166 238 470 566 568 768 771 2235", "to_the_nearest_spectators_Å": ["Cl4–Cl(l) 3.69", "Cl5–Cl(l) 3.69", "Cl5–Cl(l) 3.75"], "structure_Å": "Cl1 0.00 0.00 4.42; Si2 0.00 1.96 5.01; H3 0.00 2.02 6.49; Cl4 -1.67 2.89 4.29; Cl5 1.67 2.89 4.30; Cl(l) -2.09 0.64 1.39; Cl(l) 2.10 0.65 1.40; Cl(l) 3.82 4.12 1.48"}, "notes_on_the_results": {"doubts": ["SiHCl3*, with the layer, moves an atom of the slab by about 1.03 Å, so it doesn't simply lie on the face as that was cut."]}, "run_times": ["a search for a fragment's layers with the learned potential PET-MAD (126 atoms): 3,204 s on 16 vCPUs (AMD EPYC).", "anneals by molecular dynamics, and relaxations with a learned potential, and not DFT (118 atoms): 46 s on one shared H100.", "relaxations with a learned potential, and not DFT, 2 runs (118 to 123 atoms): 1 to 2 s each on one shared H100.", "rev-vdW-DF2 relaxation of a slab in our DFT code, 7 runs (118 to 123 atoms): 81 to 354 s each on 16 vCPUs (AMD EPYC).", "rev-vdW-DF2 single point on a slab in our DFT code, with a search for lower electronic states, 4 runs (118 to 123 atoms): 31 to 1,205 s each on 16 vCPUs (AMD EPYC, Intel Xeon).", "a search for a fragment's poses with the learned potential PET-MAD (113 atoms): 843 s on 16 vCPUs (Intel Xeon).", "a search for a fragment's poses among spectators with the learned potential PET-MAD (123 atoms): 658 s on 16 vCPUs (AMD EPYC).", "r²SCAN+rVV10 single point on a slab in our DFT code, with a search for lower electronic states, 2 runs (118 to 123 atoms): 223 to 240 s each on 16 vCPUs (AMD EPYC).", "optB88-vdW single point on a slab in our DFT code, with a search for lower electronic states, 2 runs (118 to 123 atoms): 60 to 104 s each on 16 vCPUs (AMD EPYC, Intel Xeon).", "RPBE single point on a slab in our DFT code, with a search for lower electronic states, 2 runs (118 to 123 atoms): 83 to 158 s each on 16 vCPUs (Intel Xeon).", "rev-vdW-DF2 force constants of an adsorbate by finite differences in our DFT code (123 atoms): 1,471 s on 16 vCPUs (Intel Xeon)."]}